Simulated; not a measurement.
{"formula": "CeBr4", "space_group": "C2/m", "property": "effective masses", "method": {"name": "r²SCAN+rVV10 without spin–orbit coupling or phonons, as the bare bands' conductivity masses, averaged over each edge's carriers at 300 K", "program": "The DFT code and BoltzTraP2 26.3.1"}, "notes": ["The layers lie in the ab plane.", "A carrier's mass is the harmonic mean over directions.", "The distance to the next band is the least at one k-point, among the states within 0.1 eV of the edge.", "A density-of-states mass gives the effective density of states at 300 K, and can lie under the conductivity mass where a band isn't parabolic.", "Values are capped at 50 mₑ. A heavier mass is only rough, and the interpolation's noise can make it far too light.", "Coordinates of k are in the reciprocal axes of the conventional cell.", "The remaining notes are on the crystal's structure and ground state.", "r²SCAN leaves the 4f electron of trivalent Ce at the Fermi level, which can make an insulator a metal. A partly filled 4f shell has several states in r²SCAN, and a calculation can end in one that is up to 0.1 eV per atom above the lowest.", "The gap of a halide in r²SCAN+rVV10 is typically 25 to 35% too narrow, by our tests."], "caution": "Some of these results are doubtful; see the notes after them.", "values": {"electron_mass_mₑ": "over 50", "electron_masses_by_direction_mₑ": {"along b": 27, "at 2° from a": "over 50", "at 2° from the normal to the ab plane": "over 50"}, "electron_mass_within_layers_mₑ": 43, "electron_density_of_states_mass_mₑ": 40, "effective_density_of_conduction_states_at_300_K_per_cm3": 6.3e+21, "conduction_bottom_at": "zone-boundary point k = (1, 0, 0)", "distance_to_the_next_conduction_band_eV": 0.0, "hole_mass_mₑ": 3.5, "hole_masses_by_direction_mₑ": {"along b": 2.6, "at 17° from the normal to the bc plane": 3.4, "at 17° from c": 5.6}, "hole_mass_within_layers_mₑ": 3.0, "hole_density_of_states_mass_mₑ": 5.5, "effective_density_of_valence_states_at_300_K_per_cm3": 3.3e+20, "valence_top_at": "near k = (0.13, 0, 0.37)", "distance_to_the_next_valence_band_eV": 0.0}, "structure": {"cell": {"a": 11.062, "b": 8.838, "c": 6.964, "beta": 96.61}, "sites": [["Ce", "4i", 0.1972, 0, 0.4394], ["Br", "4i", 0.0595, 0, 0.759], ["Br", "4i", 0.3359, 0, 0.1522], ["Br", "8j", 0.1341, 0.3074, 0.3257]], "relaxed_in": "r²SCAN+rVV10", "starting_structure": "a calculated one, made by putting other elements into a structure from the Materials Project or the Crystallography Open Database and relaxing it with the learned potential PET-OMat"}, "ground_state": {"method": "r²SCAN+rVV10", "program": "dft", "energy_above_hull_meV_per_atom": 20, "magnetic_order": "none"}, "notes_on_the_results": {"notes": ["The conduction band comes within 0.02 eV of its bottom at a point near k = (0.13, 0, 0.37) too.", "Electrons, whose edge lies at the zone-boundary point k = (1, 0, 0): 26.9 mₑ along b, 110 at 2° from a and 660 at 2° from the normal to the ab plane, with a harmonic mean of 62. Within the layers the mass runs from 26.9 mₑ along b to 110 along a, with a harmonic mean of 42.9, or 34.9 with the heavier counted as 50. Their band comes within 0.02 eV of that edge at a point near k = (0.13, 0, 0.37), where the gap counts as direct. Their density-of-states mass, with all bands and valleys, is 39.9 mₑ. At the edge's own wavevector, the next band lies 0.02 eV higher. Among the states within 0.1 eV of the edge, that vertical distance falls to zero.", "The gap of these bands, 1.10 eV, is well under HSE06's with spin–orbit coupling, 1.88, so their edges may be other states than the real ones, or have other shapes.", "The conduction band may be cerium's 4f, which r²SCAN misplaces.", "A check of the slopes at some points suggests that the interpolation makes the electrons about 11% too heavy.", "The remaining notes are on the crystal's structure and ground state.", "The crystal lies 20 meV per atom above another structure of this formula, one built by analogy with a form of ThBr₄, in space group I4_1/a.", "Its Ce comes out tetravalent, with no moment, which is doubtful in a compound without N, O, F or Cl: in our tests Ce was trivalent in all 30 such compounds that had a gap and a measured structure, though most of their formulas ask for that. So the real crystal, if it exists, may have moments on Ce, and then a narrower gap or none, whatever the method's usual error."], "on_the_method": {"known_error": "We have no test on bands as narrow as its electrons' and holes', whose masses depend strongly on the functional, and whose real carriers often hop as small polarons."}}, "run_times": {"this_property": ["r²SCAN+rVV10 single point with band energies, 5 runs (10 atoms, 30 k-points): from 7 s (bands at 55 k-points) to 20 s (bands at 320 k-points) on 16 vCPUs, summing to 74 s.", "r²SCAN+rVV10 single point with band energies (10 atoms, 30 k-points, bands at 2 k-points): 13 s on 4 vCPUs (Intel Xeon).", "BoltzTraP2, band interpolation and Boltzmann transport (10 atoms, 20 bands, 569 irreducible k-points): 11 s on 4 vCPUs (AMD EPYC).", "Together these used 21 vCPU-minutes."]}}